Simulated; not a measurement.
{"material": "amorphous SiO₂/largely crystalline HfO₂ with an oxide layer of 75% Ba and 25% Sr", "family": "dipole layers between amorphous silica and largely crystalline hafnia", "design": {"dopant": "Sr", "codopant": "Ba", "share": 75}, "added_cations_1e14_per_cm2": {"Ba": 5.44, "Sr": 1.81}, "method": "Learned potentials made this structure. NEP89 quenched the two films, and PET-MAD relaxed them, and then, with every mass set to 25 u, melted the middle of the stack at 5000 K, held it at 3200 K for 4.5 ps, cooled it to 1400 K in 9 ps and then to 100 K, and relaxed it. r²SCAN at 500 eV (PAW, Γ point, dipole correction) then relaxed it for up to 12 steps, towards 0.12 eV/Å. Atoms tagged 0 stayed where the potentials put them, and those tagged 2 moved as one body. The undoped stacks' and crystalline oxides' values were calculated beforehand in the DFT code, with the same PAW files. A threshold shift is the vacuum step of a blank, which is the same stack with a layer of HfO₂, less this stack's.", "check_against_measurements": "This method missed its check: for six elements, differences between mean shifts were 0.32 V off, where 0.25 was allowed and predicting no change gives 0.44. That supports a large change's direction, and not its size. The other quantities are unchecked. No measured shift was compared for Ba. Measured with Sr alone, in other stacks: the most negative of five caps of unknown dose (Kirsch et al., Applied Physics Letters, 2008), whose shifts were 0.25 to 0.6 V in size (Sivasubramani et al., VLSI Symposium 2007).", "limits": "There is no silicon channel, gate metal or fixed charge, and the layer was put at the interface by hand. The potentials have no explicit long-range electrostatics. PET-MAD's energies favour large dipoles more than r²SCAN's do, so it probably exaggerates differences between layers. The slab's free faces can set its gap. The melt's height is fixed by an assumed volume for each oxide, which the added thickness mostly repeats.", "note": "This is one small glass. Its step scatters from glass to glass by 0.6 to 1.2 V, depending on the layer, so only the mean of many is a prediction. A state's shares are as the DFT code divides it among the atoms, and another division would give other shares.", "zero_of_the_shifts": "The blank only adds HfO₂ to HfO₂, which should shift nothing, yet its vacuum step lies 0.26 ± 0.05 V from that of the stack with no layer, for an unknown cause. So the zero of these shifts is unsure by about that much, and those from the blank were mostly more negative than the measured ones.", "threshold_shift_of_all_cells_V": {"mean": -1.369, "standard_error": 0.078, "cells": 128, "mean_from_the_stack_with_no_layer": -1.104}, "r2SCAN": {"vacuum_step_hafnia_less_silica_eV": -0.212, "slab_gap_eV": 4.104, "highest_filled_state_shares": {"O": 0.94, "Si": 0.0, "Hf": 0.03, "Ba": 0.02, "Sr": 0.01}, "lowest_empty_state_shares": {"O": 0.6, "Si": 0.1, "Hf": 0.12, "Ba": 0.16, "Sr": 0.02}, "threshold_shift_V": -0.757, "largest_force_left_eV_per_angstrom": 0.412, "dopants": {"Ba": {"effective_coordination_number": 5.45, "oxygen_bond_angstrom": 2.695, "share_of_its_oxygens_on_Si": 0.44, "share_of_its_oxygens_on_Hf": 0.56}, "Sr": {"effective_coordination_number": 5.09, "oxygen_bond_angstrom": 2.486, "share_of_its_oxygens_on_Si": 0.45, "share_of_its_oxygens_on_Hf": 0.55}}, "Si_O_Si_bridges": 44, "oxygens_on_one_Si": 8, "O_O_bonds": 0}, "structure_from_the_learned_potentials": {"cell_angstrom": [10.5, 10.5, 30.0], "elements": "O O O Si O O Si O O Si Si Si O O Si Si O Si O Si O Si Si Si O O Si O Si O O O Si Si O O Si O O Si O O Si O O O O O O O O O O Si O Si Si O O Si O O O O O O O O Si O O O O Hf Hf O O O O O O O O Hf Hf O O Hf O O O Hf O O O O Hf Hf O O O O Hf O Hf O O O Hf O Hf Hf O O O O O Hf Hf Hf O O O Hf Hf O O Hf O Hf O O O Hf O Hf O O O O Hf O Hf O O O O Ba Ba O Sr O Ba Ba O Ba Sr O Ba O", "tags": "0110111100111100010000100000110111010111101111010000110011100111100010102121122122212112121111111122221112222122121112211221221112222211211222111111111111111111", "positions_angstrom": [[9.99, 1.163, 5.553], [7.114, 0.821, 11.428], [2.057, 4.632, 14.455], [6.334, 0.602, 7.343], [9.936, 7.926, 9.537], [7.862, 5.082, 13.607], [5.54, 0.705, 11.93], [2.04, 0.01, 12.023], [8.33, 4.993, 8.046], [7.31, 4.896, 9.31], [10.425, 1.654, 9.416], [4.384, 8.796, 10.029], [7.958, 9.08, 10.578], [0.228, 2.861, 10.451], [10.016, 8.405, 7.934], [2.273, 7.023, 7.163], [2.165, 5.665, 6.265], [7.619, 5.434, 12.107], [5.89, 4.426, 8.629], [10.462, 2.546, 6.342], [2.137, 4.033, 8.335], [7.879, 7.685, 6.12], [3.602, 2.789, 10.926], [8.198, 4.75, 6.429], [9.816, 9.944, 7.433], [5.176, 10.099, 6.791], [4.969, 8.501, 7.013], [7.59, 0.715, 6.325], [0.446, 5.072, 14.166], [7.317, 6.592, 9.533], [8.616, 7.689, 7.557], [4.878, 2.192, 11.699], [0.971, 3.844, 11.467], [8.435, 7.534, 10.218], [2.608, 6.528, 8.688], [7.834, 4.38, 10.757], [9.007, 10.452, 6.108], [2.355, 3.093, 11.966], [3.776, 4.257, 10.208], [7.749, 0.141, 10.104], [3.102, 1.571, 9.982], [3.49, 7.952, 6.569], [5.015, 6.851, 12.429], [8.597, 6.82, 11.686], [8.989, 1.081, 9.811], [0.393, 6.622, 13.888], [8.546, 9.016, 5.356], [5.56, 0.268, 13.442], [6.987, 0.029, 8.708], [0.841, 7.789, 7.212], [8.214, 6.169, 5.586], [1.482, 3.083, 5.982], [4.267, 7.594, 11.127], [3.403, 5.584, 14.705], [6.249, 7.796, 6.275], [5.566, 3.624, 7.23], [2.559, 5.083, 9.471], [5.787, 7.812, 13.43], [0.881, 0.383, 9.616], [2.477, 4.132, 6.75], [10.492, 2.224, 7.925], [10.243, 4.401, 15.424], [5.071, 10.06, 10.811], [2.876, 9.354, 9.756], [6.038, 5.781, 11.796], [5.664, 2.043, 7.543], [4.088, 3.887, 6.602], [4.992, 8.235, 8.602], [2.26, 0.226, 10.46], [6.736, 4.058, 6.182], [1.418, 5.217, 10.655], [9.41, 3.754, 5.999], [3.56, 0.379, 22.63], [9.08, 0.576, 20.601], [2.148, 5.636, 23.115], [9.618, 1.162, 16.217], [2.313, 9.144, 21.027], [8.768, 2.137, 24.594], [8.77, 9.133, 24.596], [2.387, 5.623, 21.006], [1.033, 0.386, 22.83], [6.284, 3.887, 22.83], [0.711, 9.137, 24.642], [6.396, 5.578, 19.327], [10.064, 0.385, 24.222], [7.703, 7.294, 18.982], [2.363, 7.485, 18.958], [2.149, 9.135, 23.115], [6.152, 2.255, 17.108], [8.769, 5.637, 24.597], [10.114, 9.227, 20.407], [9.433, 4.126, 20.148], [7.491, 1.87, 20.998], [10.23, 6.028, 20.122], [7.74, 5.673, 20.992], [8.355, 8.968, 15.324], [3.7, 7.275, 20.472], [6.635, 2.033, 19.131], [8.812, 7.38, 22.637], [3.519, 9.133, 24.588], [8.812, 0.381, 22.639], [0.71, 2.136, 24.643], [8.836, 9.991, 16.907], [4.796, 9.013, 20.756], [1.243, 9.046, 19.194], [6.285, 0.388, 22.829], [3.559, 3.883, 22.632], [1.031, 3.886, 22.827], [4.812, 7.386, 24.216], [10.209, 4.029, 18.359], [7.4, 9.137, 23.122], [2.147, 2.137, 23.114], [8.289, 0.692, 18.748], [5.958, 2.136, 24.643], [5.171, 3.381, 19.391], [10.204, 2.187, 20.43], [2.804, 2.129, 20.844], [4.812, 0.385, 24.215], [10.064, 3.885, 24.221], [4.554, 3.616, 17.092], [6.782, 9.472, 17.427], [1.034, 7.385, 22.829], [6.285, 7.387, 22.831], [3.487, 4.032, 20.401], [4.812, 3.885, 24.216], [5.959, 5.635, 24.644], [7.596, 9.194, 20.925], [6.317, 8.963, 19.315], [2.492, 0.034, 18.85], [7.399, 2.137, 23.121], [3.517, 2.134, 24.585], [3.519, 5.637, 24.586], [0.712, 5.634, 24.641], [10.064, 7.385, 24.221], [2.976, 4.163, 18.374], [8.943, 7.406, 20.562], [3.561, 7.381, 22.63], [5.341, 0.48, 19.352], [3.16, 6.783, 15.698], [8.809, 3.884, 22.639], [7.399, 5.636, 23.123], [5.958, 9.138, 24.643], [3.658, 0.22, 20.508], [10.439, 9.033, 17.662], [4.881, 5.562, 20.672], [3.346, 2.121, 16.311], [7.742, 3.85, 19.086], [6.659, 6.804, 15.7], [1.497, 7.79, 12.099], [6.052, 5.072, 17.425], [7.661, 9.237, 13.184], [3.733, 6.125, 13.143], [1.704, 1.965, 14.347], [1.21, 2.106, 18.048], [5.186, 7.329, 18.956], [1.101, 6.006, 17.297], [8.488, 3.342, 16.57], [4.527, 4.553, 15.266], [4.981, 0.134, 16.033], [0.139, 4.132, 12.792]]}, "structure_after_r2SCAN": {"cell_angstrom": [10.5, 10.5, 30.0], "elements": "O O O Si O O Si O O Si Si Si O O Si Si O Si O Si O Si Si Si O O Si O Si O O O Si Si O O Si O O Si O O Si O O O O O O O O O O Si O Si Si O O Si O O O O O O O O Si O O O O Hf Hf O O O O O O O O Hf Hf O O Hf O O O Hf O O O O Hf Hf O O O O Hf O Hf O O O Hf O Hf Hf O O O O O Hf Hf Hf O O O Hf Hf O O Hf O Hf O O O Hf O Hf O O O O Hf O Hf O O O O Ba Ba O Sr O Ba Ba O Ba Sr O Ba O", "tags": "0110111100111100010000100000110111010111101111010000110011100111100010102121122122212112121111111122221112222122121112211221221112222211211222111111111111111111", "positions_angstrom": [[9.99, 1.163, 5.553], [7.137, 0.815, 11.413], [1.953, 4.716, 14.458], [6.334, 0.602, 7.343], [9.927, 7.918, 9.517], [7.983, 4.794, 13.437], [5.55, 0.698, 11.88], [2.147, 0.18, 12.032], [8.33, 4.993, 8.046], [7.31, 4.896, 9.31], [10.455, 1.627, 9.412], [4.42, 8.76, 10.055], [7.948, 9.045, 10.553], [0.244, 2.811, 10.465], [10.016, 8.405, 7.934], [2.273, 7.023, 7.163], [2.165, 5.665, 6.265], [7.694, 5.3, 11.995], [5.89, 4.426, 8.629], [10.462, 2.546, 6.342], [2.137, 4.033, 8.335], [7.879, 7.685, 6.12], [3.635, 2.81, 10.881], [8.198, 4.75, 6.429], [9.816, 9.944, 7.433], [5.176, 10.099, 6.791], [4.969, 8.501, 7.013], [7.59, 0.715, 6.325], [0.357, 5.141, 14.054], [7.309, 6.579, 9.521], [8.616, 7.689, 7.557], [4.906, 2.196, 11.668], [0.974, 3.826, 11.464], [8.458, 7.501, 10.208], [2.608, 6.528, 8.688], [7.936, 4.288, 10.661], [9.007, 10.452, 6.108], [2.395, 3.111, 11.918], [3.787, 4.282, 10.175], [7.768, 0.114, 10.093], [3.16, 1.58, 9.928], [3.49, 7.952, 6.569], [5.143, 6.677, 12.409], [8.551, 6.747, 11.655], [9.034, 1.013, 9.796], [0.242, 6.611, 13.531], [8.546, 9.016, 5.356], [5.508, 0.147, 13.358], [6.987, 0.029, 8.708], [0.841, 7.789, 7.212], [8.214, 6.169, 5.586], [1.482, 3.083, 5.982], [4.448, 7.579, 11.175], [3.373, 5.615, 14.586], [6.249, 7.796, 6.275], [5.566, 3.624, 7.23], [2.53, 5.094, 9.482], [5.956, 7.536, 13.479], [0.946, 0.377, 9.592], [2.477, 4.132, 6.75], [10.492, 2.224, 7.925], [10.04, 4.809, 15.402], [5.117, 10.073, 10.74], [2.9, 9.31, 9.855], [6.1, 5.587, 11.713], [5.664, 2.043, 7.543], [4.088, 3.887, 6.602], [4.992, 8.235, 8.602], [2.318, 0.244, 10.442], [6.736, 4.058, 6.182], [1.382, 5.184, 10.642], [9.41, 3.754, 5.999], [4.057, -0.175, 22.186], [9.538, 0.01, 20.154], [2.645, 5.082, 22.671], [10.231, 0.993, 15.751], [2.808, 8.651, 20.56], [9.266, 1.583, 24.15], [9.268, 8.579, 24.152], [2.885, 5.095, 20.562], [1.53, -0.168, 22.386], [6.781, 3.334, 22.386], [1.208, 8.583, 24.198], [6.882, 5.045, 18.865], [10.561, -0.168, 23.778], [8.23, 6.725, 18.514], [2.858, 6.987, 18.506], [2.646, 8.582, 22.671], [6.54, 1.768, 16.693], [9.266, 5.084, 24.153], [10.606, 8.641, 19.864], [9.836, 3.518, 19.829], [7.968, 1.33, 20.551], [10.69, 5.405, 19.726], [8.214, 5.131, 20.555], [9.021, 8.901, 14.782], [4.203, 6.741, 20.026], [7.096, 1.522, 18.652], [9.309, 6.826, 22.193], [4.016, 8.58, 24.144], [9.309, -0.173, 22.195], [1.207, 1.583, 24.199], [9.424, 9.808, 16.426], [5.326, 8.454, 20.318], [1.807, 8.578, 18.707], [6.782, -0.166, 22.385], [4.056, 3.329, 22.188], [1.528, 3.332, 22.383], [5.309, 6.832, 23.772], [10.626, 3.348, 18.044], [7.897, 8.583, 22.678], [2.644, 1.583, 22.67], [8.829, 0.334, 18.267], [6.455, 1.582, 24.199], [5.624, 2.892, 18.923], [10.687, 1.594, 20.128], [3.316, 1.56, 20.394], [5.309, -0.169, 23.771], [10.561, 3.331, 23.777], [4.915, 3.228, 16.756], [7.385, 8.984, 16.991], [1.531, 6.831, 22.385], [6.782, 6.834, 22.387], [4.001, 3.493, 20.032], [5.309, 3.332, 23.772], [6.456, 5.082, 24.2], [8.11, 8.645, 20.454], [6.842, 8.401, 18.838], [3.18, -0.536, 18.344], [7.896, 1.583, 22.677], [4.014, 1.58, 24.141], [4.016, 5.083, 24.142], [1.209, 5.081, 24.197], [10.561, 6.831, 23.777], [3.37, 3.646, 18.074], [9.454, 6.848, 20.128], [4.058, 6.828, 22.186], [5.878, -0.079, 18.905], [3.03, 7.046, 15.163], [9.306, 3.33, 22.195], [7.896, 5.083, 22.679], [6.456, 8.584, 24.199], [4.214, -0.333, 20.086], [11.072, 8.971, 17.164], [5.386, 5.048, 20.236], [3.732, 1.772, 15.984], [8.176, 3.329, 18.698], [7.761, 6.476, 15.436], [1.984, 8.102, 12.94], [6.592, 4.56, 16.942], [7.599, 9.195, 13.043], [3.844, 5.895, 13.016], [1.902, 1.807, 14.145], [1.695, 1.51, 17.807], [5.674, 6.8, 18.48], [1.472, 5.297, 17.261], [8.796, 2.977, 16.241], [4.341, 4.609, 15.377], [5.129, -0.403, 15.973], [0.151, 3.998, 12.822]]}, "run_times": ["melt and quench of 2 cells with the learned potential PET-MAD, 64 runs (160 atoms): 3,698 to 8,943 s each on 4 vCPUs (AMD EPYC, Intel Xeon).", "r²SCAN relaxation, 128 runs (160 atoms): 133 to 767 s each on 16 vCPUs (AMD EPYC, Intel Xeon).", "HSE06 single point, 4 runs (160 atoms): 456 to 1,087 s each on 16 vCPUs (AMD EPYC, Intel Xeon)."]}